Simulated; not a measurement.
{"formula": "Ru3AuAl4", "space_group": "Pmmm", "property": "optical response and colour of a metal", "method": {"name": "r²SCAN", "program": "dft", "known_error": "In our tests on 21 metals, its reflectance near 633 nm missed the measured one by 4 percentage points in the median, but by 19 to 28 in copper, TiN and AuAl₂, and in an earlier test by 38 in VN."}, "notes": ["The spectrum is that of independent particles, without local fields or spin–orbit coupling. The free electrons' damping isn't calculated, but taken as 0.1 eV. The transitions between bands are smeared by 0.1 eV, and their lifetimes, which would smooth peaks and dips, are left out.", "A reflectance is a flat surface's at normal incidence, and the colour is that of its mirror reflection in daylight. They and ε are means over polarisations. The film is free-standing and has that mean ε, and the sunlight is AM1.5G. The sphere is far smaller than the wavelength, and a value for a range is a mean over photon energy.", "The lowest plasmon is taken as the first energy at which ε₁ rises through zero with an ε₂ under 2, or under 5 if that zero is sharp. The strongest peak of energy loss can lie far higher. Over 8 eV ε₁ often grazes zero, so the plasmon can be many eV wide, and another zero could have counted. Its energy hasn't been tested against measurement."], "structure": {"cell": {"a": 3.087, "b": 4.198, "c": 8.479}, "sites": [["Ru", "1a", 0, 0, 0], ["Ru", "2r", 0, 0.5, 0.2602], ["Au", "1c", 0, 0, 0.5], ["Al", "1f", 0.5, 0.5, 0], ["Al", "1h", 0.5, 0.5, 0.5], ["Al", "2s", 0.5, 0, 0.2315]], "relaxed_in": "r²SCAN", "starting_structure": "a calculated one from the Alexandria database"}, "values": {"unscreened_plasma_energy_of_free_electrons_eV": 5.06, "least_unscreened_plasma_energy_over_polarisations_eV": 4.21, "polarisation_of_plasmon_and_onset": "along b", "lowest_plasmon_eV": 22.57, "interband_onset_eV": null, "reflectance_percent": {"450 nm": 46, "550 nm": 47, "633 nm": 45, "650 nm": 44}, "permittivity_at_633_nm": {"ε1": 7.8, "ε2": 15}, "interband_ε2": {"0.5 eV": 23, "0.75 eV": 18, "1 eV": 13, "1.25 eV": 13, "1.5 eV": 12, "2 eV": 16, "3 eV": 11, "5 eV": 6.6}, "colour_CIELAB": {"L*": 74, "a*": -1, "b*": 0, "C*": 1}, "sunlight_absorbed_by_an_opaque_piece_percent": 48, "daylight_through_a_10_nm_film_percent": 27, "width_of_hyperbolic_range_eV": 0.0, "absorption_of_a_small_sphere_in_water_um2_per_um3": {"400 to 700 nm": 15, "700 to 1350 nm": 8.6}, "mean_interband_ε2_from_800_to_2500_nm": 15}, "ground_state": {"method": "r²SCAN", "program": "dft", "energy_above_hull_meV_per_atom": 0, "magnetic_order": "none"}, "notes_on_the_results": {"notes": ["The free electrons' plasma energy is 5.06 eV (4.2 along a, 5.5 along b and 5.4 along c). The plasmon is given for light polarised along b, where the crystal conducts best. That polarisation's ε₁ first rises through zero at 1.34 eV, but with an ε₂ of 9.7 that is too damped to count as a plasmon. The lowest zero that is sharp, or has little loss, is the plasmon at 22.57 eV.", "Up to 8 eV, the mean ε₂ of the transitions between bands has a local peak of 17 at 2.2 eV. For light polarised along b, the ε₂ of the transitions between bands is already over 1 at 0.3 eV, the lowest energy that is looked at, so no onset is given. A clear window, in which it stays under 1 just above the plasmon, is looked for only where the plasmon lies under 5 eV.", "At 633 nm, depending on the polarisation, it reflects 46% along a, 43% along b and 46% along c, a contrast of 3 points.", "Between 0.5 and 5 eV, a small sphere of it in water absorbs with its most prominent peak at 1.28 eV, where its cross-section for each volume is 12 μm² per μm³ and ε is −2.3 + 9.2i for the polarisation that absorbs most. By 5 eV that cross-section has risen further, to 45. The sphere's plasmon needs ε₁ near −3.5 and a small ε₂.", "From 0.79 eV to 1.21 eV, ε₁ is negative for one polarisation and positive for another, and that is the widest of several such stretches. But to count as hyperbolic it has to be larger in size than ε₂ in both, and no such range is 0.05 eV wide. Within that stretch it comes nearest at 1.08 eV, where ε is 4.5 + 25i along a, −12 + 9.7i along b and −13 + 11i along c."]}, "run_times": {"this_property": ["r²SCAN single point with independent-particle optics (8 atoms, 528 k-points, 50 empty bands, k·p interpolation between the k-points): 12 min on 4 vCPUs (AMD EPYC)."]}}